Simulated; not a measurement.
{"formula": "Sc4Sn2CN", "space_group": "P-3m1", "property": "electric field gradients and quadrupole couplings", "method": {"name": "r²SCAN", "program": "dft", "known_error": "In our tests on 74 crystals, 83 quadrupole couplings of various elements lay typically 10% from the measured ones, and within 25% four times in five, though small ones can be far off."}, "notes": ["The gradients are for atoms at rest. Vzz is the tensor's principal value of largest size. A coupling is the size of eQVzz/h, for the isotope's tabulated quadrupole moment Q (Stone, IAEA, INDC(NDS)-0833, 2021). A site's number counts its element's sites in the structure's order.", "Spin–orbit coupling is left out, which can move the gradients at and beside Sn. In our tests it moved some heavy elements' by next to nothing, and Bi's in Bi₂Se₃ by over half."], "caution": "Some of these results are doubtful; see the notes after them.", "structure": {"cell": {"a": 3.337, "c": 14.579}, "sites": [["Sc", "2d", "1/3", "2/3", 0.0831], ["Sc", "2d", "1/3", "2/3", 0.4191], ["Sn", "2d", "1/3", "2/3", 0.7461], ["C", "1a", 0, 0, 0], ["N", "1b", 0, 0, 0.5]], "relaxed_in": "r²SCAN", "starting_structure": "a calculated one from the Open Quantum Materials Database"}, "values": {"sites": {"Sc1": {"Vzz_1e21_V_per_m2": 1.49, "asymmetry": 0.0, "Vzz_axis": "along c", "isotope": "45Sc", "quadrupole_coupling_size_MHz": 7.92, "highest_NQR_line_MHz": 1.7}, "Sc2": {"Vzz_1e21_V_per_m2": 0.99, "asymmetry": 0.0, "Vzz_axis": "along c", "isotope": "45Sc", "quadrupole_coupling_size_MHz": 5.25, "highest_NQR_line_MHz": 1.12}, "Sn": {"Vzz_1e21_V_per_m2": -34.9, "asymmetry": 0.0}, "C": {"Vzz_1e21_V_per_m2": 0.58, "asymmetry": 0.0}, "N": {"Vzz_1e21_V_per_m2": 0.02}}}, "ground_state": {"method": "r²SCAN", "program": "dft", "energy_above_hull_meV_per_atom": 19, "magnetic_order": "none"}, "notes_on_the_results": {"notes": ["At Sn, C and N, a coarser mesh of k-points may change the gradient by up to a quarter, or by 0.04 × 10²¹ V/m² where it is small.", "At N the asymmetry comes out as 0.00, and 14N's coupling and highest NQR line as 0.0078 and 0.0058 MHz. Only Vzz is given as a value, and it shows only that the gradient is near zero, since in a metal so small a one may be mostly the k-mesh's noise."]}, "run_times": {"this_property": ["r²SCAN single point with electric field gradients, 2 runs (8 atoms): 9 s (1,805 k-points) and 16 s (3,042 k-points) on 16 vCPUs (AMD EPYC)."]}}